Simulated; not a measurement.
{"formula": "GeS2", "space_group": "P2_1/c", "property": "lattice thermal conductivity", "of": {"temperature_K": 600}, "method": {"name": "the phonons' Boltzmann equation with three-phonon, four-phonon and isotope scattering, and wave-like tunnelling between branches, on forces from r²SCAN+rVV10", "program": "The DFT code, phono3py 4.13 and FourPhonon 1.3, with our own scripts for the force constants", "known_error": "Our test against measurement left out runs that failed such a check."}, "notes": ["An element's sites are numbered in the order in which the structure lists them.", "Wavevectors q are in the reciprocal axes of the conventional cell.", "The remaining notes are on the crystal's structure and ground state.", "A real form can lie above another if it is made at high pressure or temperature. DFT can also misrank two forms, as r²SCAN puts rutile above anatase, and hcp Co above bcc.", "The gap in r²SCAN+rVV10 is typically 20 to 30% too narrow, by our tests."], "caution": "Some of these results are doubtful; see the notes after them.", "structure": {"cell": {"a": 6.719, "b": 16.122, "c": 11.445, "beta": 90.79}, "sites": [["Ge", "4e", 0.1576, 0.1527, 0.279], ["Ge", "4e", 0.1734, 0.6925, 0.7761], ["Ge", "4e", 0.329, 0.1516, 0.7208], ["Ge", "4e", 0.3399, 0.5026, 0.7045], ["S", "4e", 0.0731, 0.1691, 0.5998], ["S", "4e", 0.1686, 0.6772, 0.2133], ["S", "4e", 0.1763, 0.6091, 0.622], ["S", "4e", 0.2213, 0.0364, 0.3779], ["S", "4e", 0.2727, 0.1129, 0.1053], ["S", "4e", 0.3293, 0.2442, 0.8633], ["S", "4e", 0.3332, 0.0257, 0.8006], ["S", "4e", 0.4202, 0.6677, 0.9019]], "relaxed_in": "r²SCAN+rVV10", "starting_structure": "a measured one from the Crystallography Open Database"}, "values": {"conductivity_W_per_m_K": null}, "ground_state": {"method": "r²SCAN+rVV10", "program": "dft", "energy_above_hull_meV_per_atom": 8, "magnetic_order": "none"}, "notes_on_the_results": {"notes": ["The conductivity isn't settled, since much of the heat would pass by tunnelling between modes, which this method overestimates in a crystal of weakly bound layers, chains or molecules.", "The solution itself came to 0.71 W/(m K), as a mean over directions. That and the figures below may be far off, and count as no values. The force constants were fitted to the forces in 70 randomly displaced supercells, with Born charges found by perturbation theory with r²SCAN.", "By direction, the solution came to 0.87 W/(m K) along a, 0.96 along b and 0.30 along c. The lowest isn't settled, since much of it is tunnelling between modes, which this method overestimates across weakly bound layers or chains.", "The heat capacity is 1.55 MJ/(m³ K). In displacements as large as classical thermal motion's, the cubic forces are 22% of the harmonic ones. The strongest bonds set that figure, which says little of a loosely held atom. Over all the modes, most of which carry little heat, the phonons' widths are on average 3.7% of their frequencies, and would be 1.7% without four-phonon scattering. Four-phonon collisions make 29% of the scattering of those that carry the heat.", "Half of the heat is carried by phonons below 30 cm⁻¹, and nine tenths below 199, in a spectrum that reaches 452 and whose widest gap runs from 241 to 330. Half is carried by free paths of over 6.6 nm, in modes that hold 1.1% of the heat capacity. Half is carried by phonons that are faster than 1.5 km/s, and half by those that live longer than 5.1 ps. These medians follow whichever modes still carry the heat, so more scattering can raise them.", "By frequency, in steps of 25 cm⁻¹ from zero, the shares of the heat are 39, 23, 7, 4, 3, 4, 4, 9, 0 and 2%, with 5% above 250. By branch, counted from the lowest at each wavevector, the first 6 carry 17, 23, 9, 4, 3 and 2%, and the other 138 together 43%.", "These are the 8 modes with the largest shares of the heat on this mesh of 105 wavevectors, each with its number of equivalent wavevectors, its frequency, speed and lifetime, and their joint share: branch 2 at q = (0, 1/3, 0), ×2, 17 cm⁻¹, 2.3 km/s, 32 ps, 4.9%; branch 2 at q = (0, 1/3, 1/5), ×4, 19 cm⁻¹, 2.2 km/s, 21 ps, 4.5%; branch 2 at q = (1/7, 0, 0), ×2, 18 cm⁻¹, 2.5 km/s, 25 ps, 4.4%; branch 2 at q = (1/7, 0, 1/5), ×2, 19 cm⁻¹, 2.3 km/s, 21 ps, 2.5%; branch 2 at q = (1/7, 0, −1/5), ×2, 20 cm⁻¹, 2.3 km/s, 18 ps, 2.1%; branch 3 at q = (0, 0, 1/5), ×2, 14 cm⁻¹, 2.3 km/s, 17 ps, 1.9%; branch 1 at q = (0, 1/3, 1/5), ×4, 16 cm⁻¹, 1.9 km/s, 11 ps, 1.8%; branch 1 at q = (1/7, 0, 0), ×2, 11 cm⁻¹, 1.6 km/s, 24 ps, 1.7%. The modes nearest Γ also stand for the longer waves that the mesh misses, so their shares, and those of the lowest frequencies, depend on the mesh. The four-phonon rates are sampled at random, so the lifetime and share of a mode that is scattered mostly that way can be far off.", "It would be 34% higher without four-phonon scattering, 1% higher with one isotope of each element, and the same by relaxation times, which treat every collision as resisting the flow. Tunnelling between modes gives 35% of it, or 0.25 W/(m K), which is left out of the shares of the heat above. Our own correction for the longest sound waves, which phono3py's mesh samples poorly, gives 10% of the conductivity. In grains of 100 nm, whose walls scatter every phonon, it is 0.64 W/(m K), or 90% as much. That includes 0.25 W/(m K) of tunnelling, which was calculated again with the walls' scattering added to the modes' widths. Of the heat in those grains, tunnelling aside, half is carried below 38 cm⁻¹ and nine tenths below 199, and the lowest three branches carry 41%. Tunnelling isn't calculated again for the mean values without four-phonon scattering and with one isotope of each element, but is held at 0.25 W/(m K).", "By the fitted force constants, the lowest optical mode at Γ is 24 cm⁻¹, with 51% of its kinetic energy on S (11% on S2) and 49% on Ge (16% on Ge3 and 16% on Ge2); and the lowest mode of the waves that double the cell, at q = (0, 1/2, 0), is 15 cm⁻¹, moving the atoms mostly along c, with 51% of its kinetic energy on Ge (14% on Ge2 and 14% on Ge3) and 49% on S. Under 40 cm⁻¹ the fit can be off by tens of cm⁻¹, and can hide a weak instability. A mode can be low because its atoms are heavy, so these shares needn't show which atom is held most loosely.", "A separate calculation of its harmonic spectrum, by frozen waves, found no imaginary mode at its own wavevectors.", "The remaining notes are on the crystal's structure and ground state.", "The crystal lies 8 meV per atom above another structure of this formula, a measured one (COD 1528803) in space group I-42d, whose strongest bonds, judged by their lengths, form a three-dimensional network."]}, "run_times": {"this_property": ["Drawing of randomly displaced supercells: 6 s on 4 vCPUs (AMD EPYC).", "r²SCAN+rVV10 single point, 74 runs: from 22 s (144 atoms, 2 k-points) to 3.1 min (240 atoms, 2×2×2 k-mesh) on 16 vCPUs (AMD EPYC), summing to 59 min.", "r²SCAN DFPT permittivity and Born charges with their ground state (48 atoms, 16 k-points, further k-points of its own for the field's response): 3.8 min on 16 vCPUs (AMD EPYC).", "phono3py and FourPhonon, phonon Boltzmann transport with three-phonon scattering and randomly sampled four-phonon processes, after a fit of force constants to given forces (48 atoms, 105 three-phonon q-points): 31 min on 16 vCPUs (AMD EPYC).", "Together these used 25 vCPU-hours."]}}